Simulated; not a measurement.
{"formula": "Mo3S3I", "space_group": "R-3", "property": "magnetic ground state among collinear orders", "method": {"name": "r²SCAN", "program": "dft", "known_error": "On metals with no moment on V to Ni or in an f shell in our tests, it told rightly whether a magnet has a net moment or is an antiferromagnet in 4 of 7, gave moments to 7 of 18 that have no magnetic order, and made weak magnets' moments several times too large. Its competing phases and elements may have used one too. Put on one zero, their energies agreed within 0.13 meV per atom in nine of ten, but about one magnetic run in fifty ended in another state."}, "notes": ["The moments are spins alone, and a site's is that within a sphere whose radius is about 0.4 of its atom's shortest bond.", "The values with spin–orbit coupling rest on a further run, with no atom moved and the spins started along c. All the others leave it out."], "caution": "Some of these results are doubtful; see the notes after them.", "values": {"magnetic_order": "ferromagnetic", "kind_of_order_is_decided_in_this_method": false, "net_moment_μB_per_formula_unit": 0.74, "magnetisation_T": 0.059, "site_moments_μB": {"Mo": 0.13, "S": 0.04}, "spin_polarisation_at_fermi_level_percent": -28, "with_spin_orbit": {"net_spin_moment_μB_per_formula_unit": 0.68}, "without_it_on_the_same_k_points": {"net_spin_moment_μB_per_formula_unit": 0.71}, "list_of_orders": [{"order": "parallel spins", "energy_meV_per_magnetic_atom": 0}, {"order": "no moments", "energy_meV_per_magnetic_atom": 2.6}]}, "structure": {"cell": {"a": 9.816, "c": 10.514}, "sites": [["Mo", "18f", 0.0107, 0.1652, 0.3975], ["S", "18f", 0.0341, 0.392, 0.2616], ["I", "6c", 0, 0, 0.1775]], "relaxed_in": "r²SCAN", "starting_structure": "a calculated one from the Materials Cloud three-dimensional crystals database, as copied in the data set Massive Atomic Diversity"}, "ground_state": {"method": "r²SCAN", "program": "dft", "energy_above_hull_meV_per_atom": 14}, "notes_on_the_results": {"notes": ["By their coarse meshes of k-points, the list's energies can be several meV off.", "The polarisation is averaged over about 0.1 eV, and is negative since it favours the minority spin.", "The magnetic order is undecided, since the lowest states are too close to rank with confidence. One of them has no moments, and the values are for another. DFT often gives a metal weak moments that the real one lacks, so this one's may not be real.", "This is the lowest state found from seven collinear starts. The list's distances and energies, per Mo, are from rougher runs with fewer k-points, on the structure relaxed from parallel spins. With the two compared states relaxed and with the full k-points, the best other state lies 0.2 meV per Mo higher.", "It isn't a half-metal: the majority spin has a gap of 1.30 eV, but the Fermi level lies 0.19 eV below it."]}}